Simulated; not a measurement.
{"formula": "C12H12F6N4Si", "space_group": "P-1", "property": "electric field gradients and quadrupole couplings", "method": {"name": "r²SCAN+rVV10", "program": "dft", "known_error": "In our tests on 74 crystals, 83 quadrupole couplings of various elements lay typically 10% from the measured ones, and within 25% four times in five, though small ones can be far off."}, "notes": ["The gradients are for atoms at rest. Vzz is the tensor's principal value of largest size. A coupling is the size of eQVzz/h, for the isotope's tabulated quadrupole moment Q (Stone, IAEA, INDC(NDS)-0833, 2021). A site's number counts its element's sites in the structure's order.", "Our tests had no ²H, and no ¹⁴N in a molecule. Where water or a CH₃, NH₃ or NH₄ group turns, a measured coupling is an average, and can be far smaller.", "The remaining notes are on the crystal's structure and ground state.", "In a crystal of molecules, the gap in r²SCAN+rVV10 was typically 35 to 45% narrower than by G₀W₀ in our tests."], "caution": "Some of these results are doubtful; see the notes after them.", "structure": {"cell": {"a": 6.392, "b": 6.799, "c": 8.633, "alpha": 86.41, "beta": 71.95, "gamma": 61.34}, "sites": [["Si", "1a", 0, 0, 0], ["C", "2i", 0.0528, 0.608, 0.6027], ["C", "2i", 0.1097, 0.4775, 0.3306], ["C", "2i", 0.1633, 0.5835, 0.4337], ["C", "2i", 0.3191, 0.8554, 0.4375], ["C", "2i", 0.4901, 0.9006, 0.3266], ["C", "2i", 0.5006, 0.611, 0.2166], ["N", "2i", 0.3277, 0.6737, 0.366], ["N", "2i", 0.4008, 0.2529, 0.8077], ["H", "2i", 0.0904, 0.6928, 0.6842], ["H", "2i", 0.1894, 0.4646, 0.1989], ["H", "2i", 0.1921, 0.9353, 0.5581], ["H", "2i", 0.2567, 0.2613, 0.9081], ["H", "2i", 0.4423, 0.5332, 0.8642], ["H", "2i", 0.4575, 0.9715, 0.6716], ["F", "2i", 0.0063, 0.2454, 0.0296], ["F", "2i", 0.0183, 0.0451, 0.8029], ["F", "2i", 0.3175, 0.8535, 0.9431]], "relaxed_in": "r²SCAN+rVV10", "starting_structure": "a measured one from the Crystallography Open Database"}, "values": {"sites": {"Si": {"Vzz_1e21_V_per_m2": 1.5, "asymmetry": 0.1}, "C1": {"Vzz_1e21_V_per_m2": 2.75, "asymmetry": 0.27}, "C2": {"Vzz_1e21_V_per_m2": 2.65, "asymmetry": 0.24}, "C3": {"Vzz_1e21_V_per_m2": -3.08, "asymmetry": 0.48}, "C4": {"Vzz_1e21_V_per_m2": -2.74, "asymmetry": 0.64}, "C5": {"Vzz_1e21_V_per_m2": -2.74, "asymmetry": 0.14}, "C6": {"Vzz_1e21_V_per_m2": -2.42, "asymmetry": 0.08}, "N1": {"Vzz_1e21_V_per_m2": -4.44, "asymmetry": 0.08, "Vzz_axis": "at 87° to its shortest bond (to C)", "isotope": "14N", "quadrupole_coupling_size_MHz": 2.2, "highest_NQR_line_MHz": 1.69}, "N2": {"Vzz_1e21_V_per_m2": 2.97, "asymmetry": 0.9, "Vzz_axis": "at 87° to the line to its nearest atom, an H", "isotope": "14N", "quadrupole_coupling_size_MHz": 1.47, "highest_NQR_line_MHz": 1.43}, "H1": {"Vzz_1e21_V_per_m2": 2.75, "asymmetry": 0.07, "isotope": "2H", "quadrupole_coupling_size_MHz": 0.19, "highest_NQR_line_MHz": 0.146}, "H2": {"Vzz_1e21_V_per_m2": 2.89, "asymmetry": 0.09, "isotope": "2H", "quadrupole_coupling_size_MHz": 0.199, "highest_NQR_line_MHz": 0.154}, "H3": {"Vzz_1e21_V_per_m2": 2.73, "asymmetry": 0.11, "isotope": "2H", "quadrupole_coupling_size_MHz": 0.188, "highest_NQR_line_MHz": 0.146}, "H4": {"Vzz_1e21_V_per_m2": 2.67, "asymmetry": 0.15, "isotope": "2H", "quadrupole_coupling_size_MHz": 0.184, "highest_NQR_line_MHz": 0.145}, "H5": {"Vzz_1e21_V_per_m2": 2.63, "asymmetry": 0.11, "isotope": "2H", "quadrupole_coupling_size_MHz": 0.182, "highest_NQR_line_MHz": 0.141}, "H6": {"Vzz_1e21_V_per_m2": 2.96, "asymmetry": 0.07, "isotope": "2H", "quadrupole_coupling_size_MHz": 0.205, "highest_NQR_line_MHz": 0.157}, "F1": {"Vzz_1e21_V_per_m2": 11.2, "asymmetry": 0.22}, "F2": {"Vzz_1e21_V_per_m2": 11.9, "asymmetry": 0.05}, "F3": {"Vzz_1e21_V_per_m2": 11.6, "asymmetry": 0.14}}}, "ground_state": {"method": "r²SCAN+rVV10", "program": "dft", "energy_above_hull_meV_per_atom": 191, "magnetic_order": "none"}, "notes_on_the_results": {"notes": ["By Löwdin's projections, N1's p orbital along the axis of Vzz holds 1.43 electrons, and the two across it 1.20 each on average; N2's p orbital along the axis of Vzz holds 1.18 electrons, and the two across it 1.38 each on average. These counts move charge from anions to cations, so they compare only between sites with like neighbours, and to about 0.03 electron. In our tests such counts followed large changes of a gradient, but not always those of about 10%.", "Where the asymmetry is near 1, Vzz's sign and axis say little."]}, "run_times": {"this_property": ["r²SCAN+rVV10 single point with electric field gradients (35 atoms, 140 k-points): 15 s on 16 vCPUs (AMD EPYC).", "r²SCAN+rVV10 single point (35 atoms, 140 k-points): 23 s on 16 vCPUs (AMD EPYC).", "Together these used 10 vCPU-minutes."]}}